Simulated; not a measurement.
{"property": "hyperfine couplings of a paramagnetic defect, as ESR and ENDOR would see them", "host": "4H-SiC", "formula": "SiC", "defect": "Al on a site of Si next to Be on a site of Si", "symbol": "Al_Si–Be_Si", "charge": 0, "spin_S": "1/2", "lies_on": "the hexagonal site of Si and the quasi-cubic site of Si", "method": "Every coupling is calculated by DFT, and not measured, in the plane-wave PAW program VASP 6.6.1 (a patched build), with the tensors as in Szász, Hornos, Marsman and Gali (Phys. Rev. B 88, 075202). Each is under its method's name: the screened hybrid HSE06; DD-PBE0, an unscreened hybrid with a share of 1/ε∞ = 0.151 of exact exchange (with ε∞ from r²SCAN in our DFT code); the meta-GGA r²SCAN; or the GGA PBEsol. With less exact exchange a trapped carrier tends to spread further. The cell has 160 sites, on r²SCAN's lattice from our DFT code, with the Γ point alone, a cutoff of 400 eV and the PAW files Al_GW, Be_sv, C and Si_GW. The starting structure and the spin came from an earlier search over sites, shapes and spins, in r²SCAN and HSE06 in our DFT code. HSE06 relaxed it at that spin, aiming at forces under 0.05 eV/Å. Each method was then made self-consistent at that one structure and spin, from HSE06's orbitals. To show the one k-point's error, which is probably smaller in the hybrids, PBEsol was also run on a 2×2×2 Monkhorst–Pack mesh. The contact term includes VASP's perturbative term for the core's polarisation at C, which VASP finds with a GGA's potential in every method. It leaves out the frozen core's polarisation at Al and Si. The calculation is scalar-relativistic, with no spin–orbit coupling, and so has no g shift and no orbital term. It has no vibrations either. Nuclear spins, moments and abundances are from EasySpin's table, after Stone (IAEA INDC(NDS)-0658 and 0650).", "lab_check": "For nuclei other than transition-metal guests' own, the method passed its check against 73 measured couplings of 45 centres: HSE06's median error in a coupling's size was 7%, with 65 within 30%. DD-PBE0's was 7%, r²SCAN's 10% and PBEsol's 19%. HSE06's median error in 16 measured quadrupole couplings' sizes was 8%, and 58 of 71 centres had the point group of their source's model. Signs weren't checked, and many of the measured values were read from abstracts or from others' tables. Another 8 measured centres have no finished calculation.", "known_error": "In tests in HSE06 on a few centres, the largest coupling of the atom with the most spin changed by up to 7% in a cell twice as large (5 centres, in SiC, AlN, Si₃N₄ and HfO₂), by up to 3% with a higher cutoff and finer grids (9 centres), and by under 1% when relaxed further (10). In the first two of those tests, weaker couplings changed by up to 11% and 6%. All of those were at the Γ point. For five more centres in smaller cells of InGaZnO₄, In₂O₃ and ZnO, three of them at a mean-value point, the higher cutoff and finer grids changed none by over 4%. In narrower gaps the spin reaches further, and the errors are larger: for Se⁺ in Si, in PBEsol, 512 sites on a mesh changed the nearest Si's coupling by about 20%, and a weaker one by over a factor of two. Each PAW file was tested on a few small radicals or free ions, against all-electron X2C in PySCF in the same functional, with the coupling's operator by our own code. Each isotope below has VASP's error in a for the worst test with s-like spin, and for the worst with pure p or d spin, whose a comes from polarisation alone, where there was such a test. Those errors are percentages of the all-electron HSE06 value, and a positive one lies on the side away from zero. With p or d spin, much of r²SCAN's and PBEsol's difference from HSE06 in a is this error in the core's treatment, so b and the atoms' spins compare the functionals more fairly. The field gradients weren't tested in that way. Quadrupole couplings of B, Zn, Ga, Ge and In may be somewhat off. Searching 61 defects again, with three times the random moves, found a lower state at 7 of their 183 stable charges (4%).", "definitions": "Couplings are for H = S·A·I, with the state's whole spin S, and include the sign of the isotope's magnetic moment. The isotropic part a is the contact term. The axial part b is half of the dipolar principal value of largest size, so an axial tensor has a + 2b along its axis and a − b across it. At g = 2, 28.0 MHz splits a line by 1 mT. Vzz is the electric field gradient's principal value of largest size, and η is |Vxx − Vyy|/|Vzz|. In the methods other than HSE06, b and Vzz are from the principal values whose axes lie nearest to HSE06's. An atom's spin is the net spin, in electrons, of all the space that is nearer to it than to any other atom, so a vacancy's is shared among its neighbours. The parts by angular momentum are those within its PAW sphere, which misses much of a diffuse orbital and can take in some of a neighbour's. Places are in Å from the defect's middle. They and the axes are in the Cartesian frame of the primitive cell below. A small v is a vacancy.", "notes": ["Another state, with S = 3/2, was relaxed too, and in HSE06 lies 0.06 eV above this one, which is too close to tell which is the ground state.", "In PBEsol the spin has clearly less symmetry than the point group given, so the values there are means over unlike nuclei or directions.", "In HSE06 the opposed spins add to -0.42, with up to -0.21 on one atom. If that is a further unpaired electron, and not just polarisation, one determinant isn't a pure spin state, and these couplings lack the projection on to one, which can change them by a third or more.", "The quadrupole coupling of Al may be somewhat too small, through its PAW file.", "The quadrupole coupling of Be may be somewhat too large, through its PAW file.", "In r²SCAN the a of Be is a little rough. "], "structure_in_HSE06": {"in_words": "One Al lies on a 4-fold site of Si, with 4 C at 1.95 to 2.08 Å. One Be lies on a 4-fold site of Si, with 4 C at 1.74 to 2.10 Å. Those two atoms are 2.90 Å apart.", "atoms_as_element_x_y_z_spin": ["Al 0.00 0.83 1.19 -0.03", "Be 0.00 -0.83 -1.19 0.11", "C -0.01 -1.15 0.52 -0.21", "C 0.00 0.81 -1.93 0.11", "C 1.62 1.72 0.56 -0.02", "C -1.63 1.72 0.56 -0.02", "C 0.00 0.78 3.18 -0.02", "C 1.61 -1.90 -1.95 0.40", "C -1.63 -1.91 -1.95 0.40"]}, "spin_on_all_atoms_by_element": {"HSE06": {"Al": -0.03, "Be": 0.11, "C": 0.88, "Si": 0.04}, "DD-PBE0": {"Al": -0.01, "Be": 0.08, "C": 0.88, "Si": 0.05}, "r²SCAN": {"Al": 0.0, "Be": 0.07, "C": 0.9, "Si": 0.04}, "PBEsol": {"Al": 0.0, "Be": 0.05, "C": 0.87, "Si": 0.08}, "PBEsol on the mesh": {"Al": 0.01, "Be": 0.06, "C": 0.86, "Si": 0.08}}, "isotopes": {"²⁷Al": {"I": "5/2", "γ/2π_MHz/T": 11.103, "Q_barn": 0.1466, "natural_abundance_percent": 100.0, "tests_on_radicals": {"with s-like spin": {"all_electron_a_in_HSE06_MHz": 640, "VASP's_error_percent": {"HSE06": -1, "r²SCAN": -5, "PBEsol": 0}}, "with pure p spin": {"all_electron_a_in_HSE06_MHz": -118, "VASP's_error_percent": {"HSE06": 4, "r²SCAN": 11, "PBEsol": -4}}, "VASP's_error_in_b_in_HSE06_percent": 0}}, "⁹Be": {"I": "3/2", "γ/2π_MHz/T": -5.983, "Q_barn": 0.0529, "natural_abundance_percent": 100.0, "tests_on_radicals": {"with s-like spin": {"all_electron_a_in_HSE06_MHz": -180, "VASP's_error_percent": {"HSE06": 0, "r²SCAN": -8, "PBEsol": 1}}, "VASP's_error_in_b_in_HSE06_percent": -4}}, "¹³C": {"I": "1/2", "γ/2π_MHz/T": 10.708, "natural_abundance_percent": 1.07, "tests_on_radicals": {"with s-like spin": {"all_electron_a_in_HSE06_MHz": 288, "VASP's_error_percent": {"HSE06": 1, "r²SCAN": 9, "PBEsol": 5}}, "with pure p spin": {"all_electron_a_in_HSE06_MHz": 83.2, "VASP's_error_percent": {"HSE06": 5, "r²SCAN": 40, "PBEsol": 19}}, "VASP's_error_in_b_in_HSE06_percent": 3}}, "²⁹Si": {"I": "1/2", "γ/2π_MHz/T": -8.465, "natural_abundance_percent": 4.6832, "tests_on_radicals": {"with s-like spin": {"all_electron_a_in_HSE06_MHz": -416, "VASP's_error_percent": {"HSE06": 1, "r²SCAN": -5, "PBEsol": 2}}, "with pure p spin": {"all_electron_a_in_HSE06_MHz": -145, "VASP's_error_percent": {"HSE06": 3, "r²SCAN": -15, "PBEsol": 8}}, "VASP's_error_in_b_in_HSE06_percent": -1}}}, "about_the_shells": "No symmetry was imposed on the runs. The approximate point group has those of the crystal's operations that keep the nearby atoms within 0.07 Å (0.2 Å in a flexible network, if its bonds match), and the main spins and their couplings within 15%, in HSE06 or on a mesh if one was run. Spins and tensors are averaged over it, since the supercell and its k-point often have less symmetry than the defect. Where they split like nuclei by more than that, the group found is too low. A shell is the nuclei of one element that lie about as far from the defect's middle and whose principal values match within about 5% of the largest, by symmetry or by chance. Its values are their mean, and its place, neighbours and axis are those of one of them. Only the defect's own atoms, those with the most spin and the most strongly coupled are given, and none that lies nearly as close to the defect's image in the next cell. The values are for one frozen structure, whose spin can be gathered on fewer atoms than ESR finds. A real centre that hops or tunnels between like distortions shows their average, and one on another of the host's sites may differ.", "approximate_point_group": "Cs", "shells": [{"nucleus": "²⁷Al", "count": 1, "role": "the defect's own", "place_Å": "0.00 0.83 1.19", "from_the_nearest_atom_with_the_most_spin_Å": 4.46, "neighbours": "4 C at 1.95 to 2.08 Å", "spin_on_each_atom": {"HSE06": -0.03, "DD-PBE0": -0.011, "r²SCAN": 0.0, "PBEsol": 0.002, "PBEsol on the mesh": 0.007}, "spin_in_its_sphere_in_HSE06": {"s": 0.002, "p": -0.018, "d": -0.007}, "isotropic_a_MHz": {"HSE06": 23.3, "DD-PBE0": 10.0, "r²SCAN": 2.92, "PBEsol": -0.41, "PBEsol on the mesh": -0.17}, "axial_b_MHz": {"HSE06": -8.02, "DD-PBE0": -2.94, "r²SCAN": -0.23, "PBEsol": 0.1, "PBEsol on the mesh": 1.03}, "principal_values_in_HSE06_MHz": [31.7, 30.9, 7.24], "axis_of_b_in_HSE06": "0.00 0.95 0.31", "quadrupole_coupling_eQVzz/h_MHz": {"HSE06": 12.0, "DD-PBE0": 10.6, "r²SCAN": 9.4, "PBEsol": 9.26, "PBEsol on the mesh": 9.96}, "η_in_HSE06": 0.34}, {"nucleus": "⁹Be", "count": 1, "role": "the defect's own", "place_Å": "0.00 -0.83 -1.19", "from_the_nearest_atom_with_the_most_spin_Å": 2.08, "neighbours": "2 C at 1.74 to 1.80 Å", "spin_on_each_atom": {"HSE06": 0.107, "DD-PBE0": 0.083, "r²SCAN": 0.067, "PBEsol": 0.049, "PBEsol on the mesh": 0.058}, "spin_in_its_sphere_in_HSE06": {"s": -0.005, "p": 0.058}, "isotropic_a_MHz": {"HSE06": 9.02, "DD-PBE0": 6.15, "r²SCAN": 7.29, "PBEsol": 2.17, "PBEsol on the mesh": 2.49}, "axial_b_MHz": {"HSE06": 2.0, "DD-PBE0": 1.36, "r²SCAN": 1.11, "PBEsol": 0.68, "PBEsol on the mesh": 0.75}, "principal_values_in_HSE06_MHz": [13.0, 7.53, 6.51], "axis_of_b_in_HSE06": "0.00 -0.43 0.90", "quadrupole_coupling_eQVzz/h_MHz": {"HSE06": -1.58, "DD-PBE0": -1.49, "r²SCAN": -1.43, "PBEsol": -1.32, "PBEsol on the mesh": -1.36}, "η_in_HSE06": 0.4}, {"nucleus": "¹³C", "count": 2, "role": "the one with the most spin in HSE06", "place_Å": "-1.63 -1.91 -1.95", "neighbours": "3 Si at 1.86 to 1.87 Å and 1 Be at 2.10 Å", "spin_on_each_atom": {"HSE06": 0.403, "DD-PBE0": 0.333, "r²SCAN": 0.317, "PBEsol": 0.206, "PBEsol on the mesh": 0.23}, "spin_in_its_sphere_in_HSE06": {"s": 0.014, "p": 0.217}, "isotropic_a_MHz": {"HSE06": 48.2, "DD-PBE0": 39.0, "r²SCAN": 62.1, "PBEsol": 24.0, "PBEsol on the mesh": 28.0}, "core's_part_of_a_in_HSE06_MHz": -44.0, "axial_b_MHz": {"HSE06": 37.2, "DD-PBE0": 31.3, "r²SCAN": 30.7, "PBEsol": 19.2, "PBEsol on the mesh": 21.4}, "principal_values_in_HSE06_MHz": [123, 12.6, 9.34], "axis_of_b_in_HSE06": "0.84 0.46 0.28"}, {"nucleus": "¹³C", "count": 1, "caution": "Some of these results are doubtful; see the notes after them.", "place_Å": "-0.01 -1.15 0.52", "from_the_nearest_atom_with_the_most_spin_Å": 3.05, "neighbours": "1 Be at 1.74 Å, 2 Si at 1.85 Å and 1 Al at 2.08 Å", "spin_on_each_atom": {"HSE06": -0.206, "DD-PBE0": -0.052, "r²SCAN": 0.035, "PBEsol": 0.037, "PBEsol on the mesh": 0.066}, "spin_in_its_sphere_in_HSE06": {"s": -0.004, "p": -0.109}, "isotropic_a_MHz": {"HSE06": -5.95, "DD-PBE0": 3.25, "r²SCAN": 15.0, "PBEsol": 4.27, "PBEsol on the mesh": 8.0}, "core's_part_of_a_in_HSE06_MHz": 22.0, "axial_b_MHz": {"HSE06": -24.8, "DD-PBE0": -12.0, "r²SCAN": -8.2, "PBEsol": -3.63, "PBEsol on the mesh": 3.2}, "principal_values_in_HSE06_MHz": [-55.6, 19.8, 18.0], "axis_of_b_in_HSE06": "0.00 0.94 0.35", "notes_on_the_results": {"caution": ["Between the one k-point and the mesh, PBEsol differs by over a third in this shell's largest hyperfine coupling, so every method is rough there."]}}, {"nucleus": "¹³C", "count": 1, "caution": "Some of these results are doubtful; see the notes after them.", "place_Å": "0.00 0.81 -1.93", "from_the_nearest_atom_with_the_most_spin_Å": 3.16, "neighbours": "1 Be at 1.80 Å and 3 Si at 1.87 to 1.89 Å", "spin_on_each_atom": {"HSE06": 0.107, "DD-PBE0": 0.065, "r²SCAN": 0.049, "PBEsol": 0.04, "PBEsol on the mesh": 0.037}, "spin_in_its_sphere_in_HSE06": {"s": 0.005, "p": 0.064}, "isotropic_a_MHz": {"HSE06": 18.3, "DD-PBE0": 10.6, "r²SCAN": 14.0, "PBEsol": 3.67, "PBEsol on the mesh": 5.7}, "core's_part_of_a_in_HSE06_MHz": -12.9, "axial_b_MHz": {"HSE06": 7.1, "DD-PBE0": 2.35, "r²SCAN": 0.67, "PBEsol": -0.69, "PBEsol on the mesh": -0.06}, "principal_values_in_HSE06_MHz": [32.5, 16.1, 6.28], "axis_of_b_in_HSE06": "0.00 1.00 0.06", "notes_on_the_results": {"caution": ["Between the one k-point and the mesh, PBEsol differs by over a third in this shell's largest hyperfine coupling, so every method is rough there."]}}, {"nucleus": "²⁹Si", "count": 2, "place_Å": "1.51 -3.64 -1.28", "from_the_nearest_atom_with_the_most_spin_Å": 1.87, "neighbours": "4 C at 1.87 to 1.91 Å", "spin_on_each_atom": {"HSE06": 0.004, "DD-PBE0": 0.002, "r²SCAN": -0.001, "PBEsol": 0.003, "PBEsol on the mesh": 0.003}, "spin_in_its_sphere_in_HSE06": {"s": -0.002, "p": -0.003, "d": 0.007}, "isotropic_a_MHz": {"HSE06": 22.4, "DD-PBE0": 17.4, "r²SCAN": 17.9, "PBEsol": 10.0, "PBEsol on the mesh": 10.0}, "axial_b_MHz": {"HSE06": -1.2, "DD-PBE0": -0.69, "r²SCAN": -0.48, "PBEsol": -0.3, "PBEsol on the mesh": -0.23}, "principal_values_in_HSE06_MHz": [24.3, 22.8, 20.0], "axis_of_b_in_HSE06": "-0.23 0.92 -0.33"}, {"nucleus": "²⁹Si", "count": 2, "place_Å": "-1.53 -1.85 -3.82", "from_the_nearest_atom_with_the_most_spin_Å": 1.87, "neighbours": "4 C at 1.87 to 1.90 Å", "spin_on_each_atom": {"HSE06": 0.001, "DD-PBE0": 0.003, "r²SCAN": 0.001, "PBEsol": 0.003, "PBEsol on the mesh": 0.004}, "spin_in_its_sphere_in_HSE06": {"s": -0.002, "p": -0.005, "d": 0.006}, "isotropic_a_MHz": {"HSE06": 20.0, "DD-PBE0": 15.2, "r²SCAN": 15.4, "PBEsol": 8.58, "PBEsol on the mesh": 8.85}, "axial_b_MHz": {"HSE06": 0.5, "DD-PBE0": 0.39, "r²SCAN": 0.45, "PBEsol": 0.12, "PBEsol on the mesh": 0.13}, "principal_values_in_HSE06_MHz": [21.0, 19.9, 19.1], "axis_of_b_in_HSE06": "0.81 0.53 -0.25"}, {"nucleus": "²⁹Si", "count": 2, "place_Å": "-3.09 -0.96 -1.28", "from_the_nearest_atom_with_the_most_spin_Å": 1.87, "neighbours": "4 C at 1.87 to 1.90 Å", "spin_on_each_atom": {"HSE06": 0.007, "DD-PBE0": 0.008, "r²SCAN": 0.006, "PBEsol": 0.009, "PBEsol on the mesh": 0.009}, "spin_in_its_sphere_in_HSE06": {"s": -0.002, "p": -0.002, "d": 0.009}, "isotropic_a_MHz": {"HSE06": 18.3, "DD-PBE0": 13.8, "r²SCAN": 14.0, "PBEsol": 6.78, "PBEsol on the mesh": 6.65}, "axial_b_MHz": {"HSE06": -1.61, "DD-PBE0": -1.58, "r²SCAN": -1.46, "PBEsol": -1.25, "PBEsol on the mesh": -1.4}, "principal_values_in_HSE06_MHz": [20.7, 19.1, 15.1], "axis_of_b_in_HSE06": "0.81 -0.47 -0.35"}], "agreement_between_methods": {"about": "Each is against HSE06. The overlap is 1 − Σ|s − s′|/Σ(|s| + |s′|) over all atoms, and is 1 where their spins are the same. The counts and the mean are over the shells above that have a principal value of 5 MHz or more in HSE06, and the mean is of the changes' sizes, in the principal value whose axis lies nearest to that of HSE06's largest.", "DD-PBE0": {"overlap_of_the_atoms'_spins": 0.83, "shells_with_the_same_sign_of_a": "7 of 8", "same_strongest_shell": true, "mean_change_in_the_largest_principal_value_percent": 37}, "r²SCAN": {"overlap_of_the_atoms'_spins": 0.73, "shells_with_the_same_sign_of_a": "7 of 8", "same_strongest_shell": true, "mean_change_in_the_largest_principal_value_percent": 42}, "PBEsol": {"overlap_of_the_atoms'_spins": 0.56, "shells_with_the_same_sign_of_a": "6 of 8", "same_strongest_shell": true, "mean_change_in_the_largest_principal_value_percent": 74}}, "host_crystal": {"space_group": "P6_3mc", "primitive_cell_Å": ["3.0779 0.0000 0.0000", "-1.5390 2.6655 0.0000", "0.0000 0.0000 10.0772"], "supercell_matrix": [[0, 4, 0], [2, -1, -1], [-5, -2, 0]], "nearest_image_Å": 12.3}, "run_times": ["a rough start in PBEsol or PBEsol+U, an HSE06 relaxation, and the couplings in HSE06 and then in the three other methods, and in PBEsol on a mesh, in VASP (160 atoms): 13,312 s on 16 vCPUs (AMD EPYC).", "a rough start in PBEsol or PBEsol+U and an HSE06 relaxation of the other state, in VASP (160 atoms): 10,263 s on 16 vCPUs (AMD EPYC)."]}